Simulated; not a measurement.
{"formula": "Y8Ni2Ru", "space_group": "C2/m", "property": "plasma frequency and Fermi velocity", "method": {"name": "r²SCAN", "program": "The DFT code and BoltzTraP2 26.3.1", "known_error": "In our tests on 28 metals, its plasma frequencies missed the measured ones by 13% in the median and were mostly too high, most of all in the magnets Fe and FeSn, at 1.7 and 2.6 times the measured."}, "notes": ["BoltzTraP2 interpolated the bands from 1662 irreducible k-points. The sums over the Fermi surface are at 300 K, without spin–orbit coupling. The plasma frequency is Drude's, unscreened. All electrons are taken to have one mean free path λ, which isn't calculated. Correlations that make electrons heavier are left out.", "These are the figures of the magnetic order that is given, and can change much with that order."], "caution": "The crystal's structure or ground state is in some doubt; see the notes after the results.", "values": {"plasma_frequency_eV": 2.36, "rms_fermi_velocity_1e5_m_per_s": 2.39, "resistivity_times_mean_free_path_1e-16_ohm_m2": 22.3, "lowest_plasma_frequency_eV": 1.8, "highest_plasma_frequency_eV": 3.08, "resistivity_times_mean_free_path_along_best_axis_1e-16_ohm_m2": 13.5, "resistivity_times_mean_free_path_along_worst_axis_1e-16_ohm_m2": 38.2, "spin_polarisation_of_current_percent": -2}, "structure": {"cell": {"a": 17.074, "b": 5.063, "c": 6.633, "beta": 106.21}, "sites": [["Y", "4i", 0.0909, 0, 0.4421], ["Y", "4i", 0.1703, 0, 0.9751], ["Y", "4i", 0.3002, 0, 0.6761], ["Y", "4i", 0.4624, 0, 0.2048], ["Ni", "4i", 0.3099, 0, 0.2852], ["Ru", "2a", 0, 0, 0]], "relaxed_in": "r²SCAN", "starting_structure": "a calculated one from the Alexandria database"}, "ground_state": {"method": "r²SCAN", "program": "dft", "energy_above_hull_meV_per_atom": 59, "magnetic_order": "ferromagnetic"}, "notes_on_the_results": {"notes": ["The plasma frequency is 3.08 eV along b, 2.00 at 23° from the normal to the ab plane and 1.80 at 5° from [10−1], with a root mean square of 2.36.", "The resistivity times λ is 13.5 × 10⁻¹⁶ Ω m² along b, 29.2 at 25° from the normal to the ab plane and 38.2 at 6° from [10−1], with a harmonic mean of 22.3.", "The mean plasma frequency is 1.65 eV for the majority spin and 1.69 eV for the minority spin, which add in squares. In these sums the two spins have 0.42 and 0.51 states per eV and atom, with root-mean-square velocities of 2.48 and 2.31 × 10⁵ m/s. With one relaxation time, the current's spin polarisation is 2%, in favour of the minority spin.", "The remaining notes are on the crystal's structure and ground state.", "DFT often gives a metal weak moments that the real one lacks, so this one's may not be real."]}, "run_times": {"this_property": ["r²SCAN single point with band energies, 9 runs (11 atoms, 360 k-points, spin-polarised): from 46 s (bands at 320 k-points) to 84 s (bands at 636 k-points) on 16 vCPUs (AMD EPYC), summing to 10 min.", "BoltzTraP2, band interpolation and Boltzmann transport, 4 runs (11 atoms, 16 bands): from 3 s (88 irreducible k-points) to 14 s (1,662 irreducible k-points) on 4 vCPUs (Intel Xeon), summing to 26 s.", "Together these used 2.7 vCPU-hours."]}}